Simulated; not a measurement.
{"material": "amorphous SiO₂/largely crystalline HfO₂ with an oxide layer of W, at 3.6×10¹⁴ cations/cm²", "family": "thinner and thicker dipole layers between amorphous silica and largely crystalline hafnia", "design": {"dopant": "W", "codopant": null, "share": 50, "cations": 4}, "added_cations_1e14_per_cm2": {"W": 3.63}, "method": "Learned potentials made this structure. NEP89 quenched the two films, and PET-MAD relaxed them, and then, with every mass set to 25 u, melted the middle of the stack at 5000 K, held it at 3200 K for 4.5 ps, cooled it to 1400 K in 9 ps and then to 100 K, and relaxed it. r²SCAN at 500 eV (PAW, Γ point, dipole correction) then relaxed it for up to 12 steps, towards 0.12 eV/Å. Atoms tagged 0 stayed where the potentials put them, and those tagged 2 moved as one body. The undoped stacks' and crystalline oxides' values were calculated beforehand in the DFT code, with the same PAW files. A threshold shift is the vacuum step of a blank, which is the same stack with a layer of HfO₂, less this stack's. The blank's layer has as many cations as this one. What HSE06 adds to the blank is taken from a blank with eight. No cell was tested for whether bonds still join the silica to the hafnia.", "check_against_measurements": "At this dose the method failed its check. With La, Al and Y, mean shifts from the blank were 0.165 V off, where predicting no shift gives 0.166, though the three came out in the measured order. From the stack with no layer, which wasn't the check's zero, they were 0.05 V off. The measured values were interpolated or scaled from other doses, and the other elements and quantities are unchecked at this one. No measured shift was compared for W.", "limits": "There is no silicon channel, gate metal or fixed charge, and the layer was put at the interface by hand. The potentials have no explicit long-range electrostatics. PET-MAD's energies favour large dipoles more than r²SCAN's do, so it probably exaggerates differences between layers. The slab's free faces can set its gap. The melt's height is fixed by an assumed volume for each oxide, which the added thickness mostly repeats.", "note": "This is one small glass. Its step scatters from glass to glass by 0.6 to 1.2 V, depending on the layer, so only the mean of many is a prediction. A state's shares are as the DFT code divides it among the atoms, and another division would give other shares.", "zero_of_the_shifts": "The blank only adds HfO₂ to HfO₂, which should shift nothing, yet its vacuum step lies 0.21 ± 0.05 V from that of the stack with no layer, for an unknown cause. So the zero of these shifts is unsure by about that much, and those from the blank were mostly more negative than the measured ones. This layer's mean shift is negative from the blank and positive from the stack with no layer, so the calculation doesn't show which way it moves a threshold.", "threshold_shift_of_all_cells_V": {"mean": -0.189, "standard_error": 0.075, "cells": 126, "mean_from_the_stack_with_no_layer": 0.023}, "r2SCAN": {"vacuum_step_hafnia_less_silica_eV": -0.403, "slab_gap_eV": 2.847, "highest_filled_state_shares": {"Si": 0.0, "O": 0.95, "Hf": 0.05, "W": 0.0}, "lowest_empty_state_shares": {"Si": 0.01, "O": 0.38, "Hf": 0.04, "W": 0.56}, "threshold_shift_V": -0.777, "largest_force_left_eV_per_angstrom": 0.652, "dopants": {"W": {"effective_coordination_number": 4.26, "oxygen_bond_angstrom": 1.826, "share_of_its_oxygens_on_Si": 0.16, "share_of_its_oxygens_on_Hf": 0.74}}, "Si_O_Si_bridges": 46, "oxygens_on_one_Si": 4, "O_O_bonds": 0}, "structure_from_the_learned_potentials": {"cell_angstrom": [10.5, 10.5, 29.0], "elements": "Si O O O O O O O O O Si Si O Si O O O O O Si O O Si Si Si O O Si O O O O O Si Si Si Si O O O Si O Si O O Si O Si O O O O O O O Si Si O O Si O Si Si O O Si O O O O O Si Hf Hf O Hf Hf O O O Hf O Hf O O O O O O O O O O O Hf Hf O O O O O O O O O O O Hf O O O Hf O Hf Hf O Hf O O Hf O Hf Hf O O Hf O O Hf O O Hf Hf O Hf O O O Hf O Hf O O Hf O O O W O O W O O O O W O O W O", "tags": "0100100000001111101000011001101000111101010101101010101100100110000111101112121222122222222111221122211212211212121112121222111221112121111212211111111111111111", "positions_angstrom": [[1.001, 0.464, 6.426], [1.043, 9.558, 10.149], [0.733, 9.462, 5.799], [10.414, 1.648, 6.084], [2.397, 9.472, 12.317], [9.079, 9.995, 8.763], [3.467, 5.588, 7.638], [7.79, 6.24, 5.438], [2.524, 7.428, 5.812], [0.857, 7.606, 7.75], [3.625, 1.691, 6.889], [9.263, 5.832, 6.02], [9.023, 1.782, 12.566], [2.428, 0.241, 13.316], [6.352, 1.606, 12.509], [5.292, 5.005, 10.851], [7.253, 6.549, 11.742], [1.061, 4.887, 7.987], [1.204, 1.275, 12.888], [0.24, 6.236, 8.38], [2.949, 3.075, 7.376], [9.174, 3.035, 8.117], [0.988, 7.881, 6.148], [6.889, 5.068, 11.174], [3.799, 4.427, 11.122], [4.939, 6.402, 5.489], [7.831, 2.153, 6.059], [0.052, 2.05, 11.998], [0.424, 6.22, 9.964], [4.55, 7.909, 7.57], [4.813, 1.566, 10.478], [6.599, 3.22, 8.117], [0.977, 0.293, 8.031], [2.572, 4.368, 8.25], [7.658, 2.384, 11.937], [0.074, 0.107, 9.373], [1.553, 6.431, 11.116], [7.496, 9.051, 10.644], [10.41, 6.859, 5.428], [5.737, 8.491, 12.483], [3.802, 6.824, 6.605], [7.827, 2.302, 10.311], [9.294, 2.764, 6.494], [7.783, 4.828, 9.828], [5.089, 1.95, 6.222], [6.521, 7.877, 11.174], [3.07, 3.997, 9.734], [7.906, 3.385, 9.094], [0.226, 3.681, 12.223], [3.947, 0.714, 8.123], [3.898, 0.889, 13.016], [9.305, 6.053, 7.644], [0.031, 1.39, 10.445], [6.349, 5.993, 7.599], [2.646, 5.382, 11.734], [4.794, 1.818, 12.078], [7.565, 9.588, 9.093], [6.233, 4.165, 5.663], [2.557, 7.573, 10.596], [6.339, 5.727, 5.993], [6.504, 0.295, 8.868], [4.866, 0.392, 9.379], [2.518, 9.174, 10.729], [2.498, 0.951, 5.978], [7.126, 8.416, 8.074], [6.422, 2.822, 6.53], [9.533, 4.225, 5.768], [7.316, 3.947, 12.245], [5.633, 7.4, 9.907], [4.067, 3.263, 12.208], [3.947, 9.712, 10.113], [5.906, 7.376, 8.305], [0.162, 5.398, 18.367], [8.994, 2.509, 19.413], [9.969, 9.823, 15.319], [8.776, 7.007, 23.144], [5.24, 8.464, 18.988], [1.773, 8.262, 21.559], [1.404, 6.87, 18.639], [1.776, 0.287, 21.754], [3.525, 9.674, 22.043], [5.275, 8.262, 21.561], [5.356, 1.12, 19.55], [0.028, 5.858, 23.567], [3.525, 3.051, 23.514], [8.776, 5.535, 21.757], [0.025, 8.297, 23.516], [5.274, 3.011, 21.558], [7.021, 3.05, 23.513], [7.025, 8.3, 23.519], [3.527, 0.611, 23.568], [4.665, 6.621, 19.146], [9.17, 6.526, 19.323], [0.334, 6.719, 14.776], [3.526, 4.422, 22.043], [0.025, 9.672, 22.045], [0.684, 1.62, 16.168], [8.926, 5.126, 13.905], [0.026, 3.049, 23.512], [7.024, 0.61, 23.572], [1.776, 3.012, 21.558], [6.927, 9.499, 19.924], [0.149, 4.192, 19.958], [3.526, 5.86, 23.57], [5.215, 10.444, 17.953], [8.774, 8.262, 21.561], [5.277, 0.286, 21.753], [9.47, 7.767, 15.718], [3.382, 1.506, 19.656], [5.274, 5.536, 21.754], [3.784, 4.193, 15.625], [7.025, 9.672, 22.047], [3.632, 9.374, 19.992], [1.777, 7.007, 23.141], [1.89, 2.727, 19.558], [3.297, 4.284, 19.982], [7.7, 5.65, 18.088], [8.774, 0.286, 21.758], [1.034, 4.141, 14.714], [5.276, 1.757, 23.141], [0.269, 1.607, 19.383], [8.775, 1.758, 23.143], [5.275, 7.007, 23.143], [7.024, 5.861, 23.567], [1.561, 10.084, 17.612], [3.597, 10.178, 16.576], [1.589, 3.884, 17.731], [0.026, 0.61, 23.568], [1.776, 1.759, 23.141], [8.921, 3.97, 18.061], [0.029, 9.296, 19.903], [1.877, 8.67, 19.204], [7.024, 4.423, 22.043], [8.998, 0.908, 17.659], [0.026, 4.423, 22.042], [5.159, 2.853, 18.353], [7.005, 4.773, 19.856], [5.082, 9.422, 15.266], [8.701, 8.467, 19.372], [1.778, 5.537, 21.751], [5.072, 4.774, 19.343], [3.521, 8.301, 23.513], [8.774, 3.012, 21.559], [2.052, 3.092, 16.015], [0.494, 6.553, 12.324], [3.672, 1.842, 16.483], [5.899, 4.907, 17.28], [5.099, 3.312, 16.51], [6.276, 2.658, 15.48], [9.656, 8.772, 17.512], [10.377, 0.143, 16.869], [3.559, 8.522, 17.637], [7.071, 7.61, 18.178], [2.462, 10.324, 14.865], [7.648, 7.997, 14.84], [0.085, 5.221, 13.583], [9.272, 6.119, 16.825], [5.156, 6.703, 14.641], [5.921, 8.177, 14.318], [7.201, 1.767, 19.693]]}, "structure_after_r2SCAN": {"cell_angstrom": [10.5, 10.5, 29.0], "elements": "Si O O O O O O O O O Si Si O Si O O O O O Si O O Si Si Si O O Si O O O O O Si Si Si Si O O O Si O Si O O Si O Si O O O O O O O Si Si O O Si O Si Si O O Si O O O O O Si Hf Hf O Hf Hf O O O Hf O Hf O O O O O O O O O O O Hf Hf O O O O O O O O O O O Hf O O O Hf O Hf Hf O Hf O O Hf O Hf Hf O O Hf O O Hf O O Hf Hf O Hf O O O Hf O Hf O O Hf O O O W O O W O O O O W O O W O", "tags": "0100100000001111101000011001101000111101010101101010101100100110000111101112121222122222222111221122211212211212121112121222111221112121111212211111111111111111", "positions_angstrom": [[1.001, 0.464, 6.426], [1.02, 9.505, 10.108], [0.733, 9.462, 5.799], [10.414, 1.648, 6.084], [2.322, 9.444, 12.271], [9.079, 9.995, 8.763], [3.467, 5.588, 7.638], [7.79, 6.24, 5.438], [2.524, 7.428, 5.812], [0.857, 7.606, 7.75], [3.625, 1.691, 6.889], [9.263, 5.832, 6.02], [9.022, 1.746, 12.526], [2.372, 0.257, 13.187], [6.354, 1.588, 12.515], [5.317, 4.956, 10.833], [7.254, 6.539, 11.727], [1.061, 4.887, 7.987], [1.215, 1.372, 12.788], [0.24, 6.236, 8.38], [2.949, 3.075, 7.376], [9.174, 3.035, 8.117], [0.988, 7.881, 6.148], [6.904, 5.049, 11.175], [3.826, 4.375, 11.109], [4.939, 6.402, 5.489], [7.831, 2.153, 6.059], [0.015, 2.07, 11.895], [0.398, 6.223, 9.989], [4.55, 7.909, 7.57], [4.822, 1.508, 10.478], [6.599, 3.22, 8.117], [0.977, 0.293, 8.031], [2.572, 4.368, 8.25], [7.65, 2.356, 11.922], [0.068, 0.075, 9.352], [1.537, 6.344, 11.169], [7.467, 9.042, 10.64], [10.41, 6.859, 5.428], [5.626, 8.4, 12.429], [3.802, 6.824, 6.605], [7.812, 2.29, 10.297], [9.294, 2.764, 6.494], [7.806, 4.824, 9.829], [5.089, 1.95, 6.222], [6.5, 7.857, 11.161], [3.096, 3.966, 9.713], [7.906, 3.385, 9.094], [0.141, 3.696, 12.048], [3.947, 0.714, 8.123], [3.89, 0.781, 12.947], [9.305, 6.053, 7.644], [0.016, 1.37, 10.381], [6.349, 5.993, 7.599], [2.67, 5.31, 11.72], [4.798, 1.764, 12.076], [7.565, 9.588, 9.093], [6.233, 4.165, 5.663], [2.524, 7.51, 10.641], [6.339, 5.727, 5.993], [6.504, 0.295, 8.868], [4.855, 0.354, 9.372], [2.49, 9.111, 10.691], [2.498, 0.951, 5.978], [7.126, 8.416, 8.074], [6.422, 2.822, 6.53], [9.533, 4.225, 5.768], [7.339, 3.923, 12.238], [5.625, 7.369, 9.893], [4.077, 3.202, 12.185], [3.913, 9.664, 10.072], [5.906, 7.376, 8.305], [-0.472, 4.252, 18.068], [8.354, 1.387, 19.1], [9.505, 8.835, 15.262], [8.106, 5.802, 22.894], [4.564, 7.388, 18.718], [1.102, 7.056, 21.31], [0.728, 5.754, 18.372], [1.105, -0.919, 21.504], [2.855, 8.468, 21.793], [4.604, 7.056, 21.312], [4.726, 0.102, 19.482], [-0.642, 4.652, 23.318], [2.854, 1.845, 23.265], [8.105, 4.329, 21.508], [-0.645, 7.092, 23.266], [4.603, 1.805, 21.308], [6.351, 1.844, 23.264], [6.354, 7.094, 23.269], [2.856, -0.595, 23.318], [3.885, 5.582, 18.866], [8.502, 5.364, 19.066], [0.334, 6.182, 15.043], [2.855, 3.217, 21.793], [-0.645, 8.467, 21.796], [-0.28, 0.746, 15.978], [8.81, 5.338, 13.817], [-0.645, 1.844, 23.263], [6.354, -0.595, 23.323], [1.105, 1.807, 21.308], [6.248, 8.363, 19.686], [-0.523, 2.955, 19.666], [2.856, 4.654, 23.321], [4.527, 9.46, 17.816], [8.104, 7.056, 21.312], [4.607, -0.92, 21.504], [8.937, 6.829, 15.574], [2.732, 0.371, 19.619], [4.604, 4.331, 21.505], [3.156, 2.872, 15.288], [6.354, 8.467, 21.798], [2.938, 8.195, 19.751], [1.106, 5.801, 22.892], [1.298, 1.598, 19.227], [2.625, 3.155, 19.721], [7.058, 4.534, 17.818], [8.104, -0.92, 21.509], [0.458, 3.527, 14.658], [4.605, 0.552, 22.892], [-0.336, 0.441, 18.752], [8.105, 0.552, 22.893], [4.604, 5.802, 22.894], [6.353, 4.655, 23.318], [0.94, 9.079, 17.38], [2.963, 9.336, 16.551], [0.9, 2.806, 17.403], [-0.645, -0.596, 23.319], [1.106, 0.554, 22.892], [8.24, 2.853, 17.762], [-0.634, 8.153, 19.67], [1.201, 7.551, 18.928], [6.353, 3.218, 21.793], [8.13, -0.168, 17.485], [-0.644, 3.217, 21.793], [4.583, 1.844, 18.351], [6.352, 3.712, 19.604], [4.261, 8.607, 15.056], [8.015, 7.298, 19.158], [1.108, 4.332, 21.502], [4.402, 3.794, 19.188], [2.851, 7.095, 23.264], [8.104, 1.806, 21.31], [1.318, 1.963, 15.639], [0.6, 6.411, 12.482], [2.774, 0.981, 16.922], [5.179, 3.81, 17.045], [4.347, 2.167, 16.484], [5.451, 1.242, 15.595], [8.909, 7.759, 17.365], [9.69, -0.745, 16.839], [2.917, 7.535, 17.347], [6.375, 6.46, 17.968], [2.103, 10.518, 14.756], [6.997, 7.364, 14.922], [0.017, 5.016, 13.655], [8.69, 5.09, 16.57], [4.713, 6.089, 13.894], [5.414, 7.62, 14.118], [6.585, 0.688, 19.552]]}, "run_times": ["melt and quench of 2 cells with the learned potential PET-MAD, 64 runs (160 atoms): 2,167 to 4,503 s each on 4 vCPUs (AMD EPYC, Intel Xeon).", "r²SCAN relaxation, 128 runs (160 atoms): 120 to 863 s each on 16 vCPUs (AMD EPYC, Intel Xeon).", "HSE06 single point, 4 runs (160 atoms): 440 to 1,287 s each on 16 vCPUs (AMD EPYC, Intel Xeon)."]}